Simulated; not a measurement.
{"formula": "W2MoAl", "space_group": "P4_2/mmc", "property": "orbital make-up of the electronic states", "method": {"name": "r²SCAN, with Löwdin's projections of the states", "program": "our DFT code", "known_error": "In our tests on 61 crystals, our DFT code and VASP agreed within 0.05 eV on a centre and 1 point on a share nine times in ten, but another choice of orbitals often changes a share by 10 to 60% of itself, and typically moves a centre by 0.1 eV, or by 0.3 for an early metal's d and 0.7 for a metal's p."}, "notes": ["Our DFT code projects the states on free atoms' orbitals, made orthogonal by Löwdin's method, and our own script averages over energy, so counts and shares are approximate.", "A shell's centre is the mean energy of the middle 80% of its filled states, over all its element's atoms, and its marks are the means around their 10% and 90% points. Its count includes its share of the bonds, so a formally empty shell has one too.", "Energies are from the Fermi level, and states are counted down to −17 eV. A shell may have gaps between its marks, so its centre is a mean and needn't be a level. Weight in a distant band can pull a mark far out, and the centre too.", "Densities of states are of both spins, and are converged to about 5%, except beside narrow peaks and in dips. Those at the Fermi level are averaged over about 0.1 eV, so beside a steep edge they take in its tail.", "The rest of the states lies in shells that aren't named, such as most elements' outer s, or in no orbital, as between the atoms. Most metals' empty p shells aren't projected on, so their neighbours' counts and shares take in part of that weight.", "These states are calculated without spin–orbit coupling, which would split W 5d."], "values": {"filled_shells": {"W 5d": {"electrons_per_atom": 5.0, "centre_eV": -2.93, "lower_mark_eV": -5.4, "upper_mark_eV": -1.0}, "Mo 4d": {"electrons_per_atom": 5.3, "centre_eV": -2.85, "lower_mark_eV": -5.2, "upper_mark_eV": -1.0}, "Al 3p": {"electrons_per_atom": 2.3, "centre_eV": -3.65, "lower_mark_eV": -6.3, "upper_mark_eV": -1.3}}, "states_at_the_fermi_level_per_eV_per_atom": 0.4, "mean_states_per_eV_per_atom_in_ranges_from_the_fermi_level": {"−1.5 to 0 eV": 0.65, "−0.3 to 0 eV": 0.36, "0 to 0.3 eV": 0.47, "0 to 1.5 eV": 0.49}, "shares_at_the_fermi_level_percent": {"W 5d": 55, "Mo 4d": 30, "Al 3p": 8, "the rest": 6}, "states_at_the_fermi_level_per_eV_per_atom_of_its_element": {"W 5d": 0.44, "Mo 4d": 0.48, "Al 3p": 0.13}}, "structure": {"cell": {"a": 4.987, "c": 4.917}, "sites": [["W", "4j", 0.2495, 0, 0], ["Mo", "2f", 0.5, 0.5, 0.25], ["Al", "2c", 0, 0.5, 0]], "relaxed_in": "r²SCAN", "starting_structure": "a calculated one from the Open Quantum Materials Database"}, "ground_state": {"method": "r²SCAN", "program": "our DFT code", "energy_above_hull_meV_per_atom": 19, "magnetic_order": "none"}, "notes_on_the_results": {"notes": ["Within 1.5 eV of the Fermi level the density of states, per eV and atom and averaged over about 0.1 eV, is highest (1.63) at −1.20 eV. It stays above half of that from −1.98 to −0.98 eV, which reaches beyond those 1.5 eV. Within 1.5 eV of the Fermi level it is lowest (0.22) at −0.60 eV."]}, "run_times": {"this_property": ["Our DFT code, r²SCAN single point with density of states (8 atoms, 7×7×7 k-mesh, 2,366-point k-mesh for the density of states): 31 s on 4 vCPUs (AMD EPYC)."]}}